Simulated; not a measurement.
{"step": "ZrF3* → ZrF2* + F*", "face": "D0₂₃-ZrAl₃(110)", "about": "Part of a network of reactions for the thermal atomic layer deposition of ZrAl3 on itself. The slab was cut from the crystal at rev-vdW-DF2's lattice (a = 4.007, c = 17.296 Å), and is 8.6 Å thick, with its lowest 57% of atoms held and Al outermost. In rev-vdW-DF2 it had the lowest surface energy of 26 endings of 5 low-index faces that aren't polar, each in its smallest cell, at chemical potentials midway between those of the film's equilibria with its two neighbouring solids. In rev-vdW-DF2's tests of this slab with Cl, CO and an adatom, a finer k-mesh than the energies' moved an energy of adsorption by up to 0.03 eV (1.9%), a wider cell (where the site was the same) by 0.01 eV (0.7%), and more held layers by 0.05 eV (3.6%), where the percentages are of those energies' mean size. The film is taken to be this form of the crystal, though it may grow in another, or be amorphous.", "method": "Plane-wave PAW DFT in our DFT code. rev-vdW-DF2 made the structures and vibrations, from starts that learned potentials proposed, and r²SCAN+rVV10, optB88-vdW and RPBE are single points on those structures. optB88-vdW is close kin to rev-vdW-DF2, so their agreement shows little, and RPBE has no dispersion, so it binds large fragments too weakly. A star marks what is adsorbed. Each fragment is alone in its cell on a clean face, where a film that grows is crowded and rough. Energies are electronic, with no zero-point energy unless they say so. The slab is Al66Zr18, with its lowest 48 atoms held, in a cell of 1.47 nm² by 25 Å, with a dipole correction. Its k-mesh is 2×2 shifted for structures and 3×3 shifted for energies, which are extrapolated from a Gaussian smearing of 0.2 eV. Each energy had a search for lower electronic states. rev-vdW-DF2's also tested for a magnet, and the other methods have spin only where it found one. Wavenumbers are with the slab held still, so by the reduced mass the stretch of a bond to one of its atoms is too low, by up to about half where that atom is much the lighter. Reactants and products are each at their lowest found, and apart, from runs that aren't among those timed here. Atoms count as bonded within 1.22 times the sum of their covalent radii plus 0.1 Å, and hollows of different stacking aren't told apart.", "search": "The learned potential PET-MAD began 18 scans and 40 guesses with the bonds half made, and refined the lowest, which it also tried at 24 other places. Another learned potential climbed from 32 copies of the lowest tops. DFT tried 4 of the lowest paths, and a lower one may exist. Moves between sites and conformers are taken to be faster than the step. One calculator jumped between all these structures, which is the likely cause of any warning on its trajectory's energy.", "known_errors": ["Against 15 barriers of small molecules on Ru, Rh, Ir and NiAl, derived from measurements (three are those of functionals that match molecular beams, one of them RPBE), the mean absolute error was 0.41 eV (46% of the mean size) in rev-vdW-DF2, 0.50 (55%) in r²SCAN+rVV10, 0.35 (39%) in optB88-vdW and 0.16 (18%) in RPBE. On average rev-vdW-DF2 put the 7 from the gas 0.56 eV (77%) too low, the 5 splittings on the surface 0.29 eV (31%) too low and the 3 recombinations 0.28 eV (22%) too high. In rev-vdW-DF2, 29 differences between them of over 0.2 eV (0.87 on average) were 58% off, and 86% had the right sign. So rev-vdW-DF2 missed our pass mark (0.2 eV and 25%, with differences under 50% off and 85% right in sign). RPBE met it. Trends between faces are barely tested. No measured case had a halogen, a precursor or a large ligand, or was on Mo or a silicide.", "In all 26 whole reactions that were checked against tabulated enthalpies (of metal halides, carbonyls and RuO₄), all four methods put the way from the gaseous precursor to the film too far uphill, by a mean 1.6 to 1.9 eV a molecule (47% to 57% of the mean size). Their spread doesn't show this error, and how it's shared among the steps is unknown.", "A random 162 steps were searched again on PET-MAD alone, about three times as hard and from another seed. In rev-vdW-DF2 its top was over 0.1 eV lower (about 14% of a typical barrier) in 24, and that much higher in 11. Only 10 of the lower ones were converged saddles that lead to the products, and those were at most 0.5 eV lower.", "As a test of the program alone, VASP made r²SCAN+rVV10 single points on the same structures for 1099 steps of smaller fragments without spin. Its barriers differed from our DFT code's by a mean 0.004 eV (0.6% of their mean size), and by at most 0.03."], "outcome": "The top is a saddle that was converged on DFT's forces, with a negative curvature along its mode. DFT relaxations from its two sides gave the structures before and after it. Those could stop at 0.05 eV/Å, so either may be a shelf and no true minimum.", "top_above_the_reactants_eV": {"rev-vdW-DF2": 0.7, "r²SCAN+rVV10": 0.81, "optB88-vdW": 0.69, "RPBE": 0.63, "range": "0.18 eV, 25% of their mean size (0.12 eV without RPBE)"}, "reaction_energy_eV": {"rev-vdW-DF2": -0.03, "r²SCAN+rVV10": 0.0, "optB88-vdW": 0.0, "RPBE": -0.06, "range": "0.06 eV, of values near zero (0.03 eV without RPBE)", "signs": "too near zero to tell"}, "rates": {"about": "By transition-state theory, at kT/h over the highest in free energy of the top and the two sides, with no tunnelling, diffusion or count of equivalent paths. Where two fragments meet, a constant is per site, and is to be multiplied by both coverages. The adsorbate's atoms vibrate harmonically on a rigid slab, with imaginary modes and those under 50 cm⁻¹ raised to that, which understates the entropy of what is loosely bound.", "°C": [200, 300, 400], "forward": {"rev-vdW-DF2_zero_point_change_to_the_top_eV": -0.02, "rev-vdW-DF2_prefactor_over_the_top_at_300_°C_per_s": "1.1e+13", "log10_rate_constant_per_s": {"rev-vdW-DF2": [5.7, 7.0, 7.9], "r²SCAN+rVV10": [4.6, 6.1, 7.1], "optB88-vdW": [5.8, 7.1, 8.0], "RPBE": [6.5, 7.7, 8.5], "range": [1.9, 1.6, 1.4], "range_without_RPBE": [1.2, 1.0, 0.9]}}, "backward": {"rev-vdW-DF2_zero_point_change_to_the_top_eV": -0.01, "rev-vdW-DF2_prefactor_over_the_top_at_300_°C_per_s": "7.6e+12", "log10_rate_constant_per_s": {"rev-vdW-DF2": [5.2, 6.5, 7.5], "r²SCAN+rVV10": [4.3, 5.8, 6.9], "optB88-vdW": [5.6, 6.9, 7.8], "RPBE": [5.6, 6.9, 7.8], "range": [1.3, 1.1, 0.9], "range_without_RPBE": [1.3, 1.1, 0.9]}}}, "in_rev-vdW-DF2": {"apart": {"ZrF3*": "Zr to 5 Al; F to 1 Al (×2)", "ZrF2*": "Zr to 5 Al; F to 1 Al", "F*": "F to 2 Al"}, "along_the_path": {"before": {"eV_against_the_top_on_the_structures_mesh": -0.71, "parting_Zr1–F3_Å": 2.14, "bonded": "Zr to 5 Al; F to 1 Al (×2)"}, "top": {"eV_against_the_top_on_the_structures_mesh": 0.0, "parting_Zr1–F3_Å": 3.9, "bonded": "Zr to 5 Al; F to 1 Al (×2)"}, "after": {"eV_against_the_top_on_the_structures_mesh": -0.21, "parting_Zr1–F3_Å": 4.34, "bonded": "Zr to 5 Al; F to 2 Al and 1 Zr; F to 1 Al"}}, "at_the_top": {"bonds_to_the_slab_Å": {"Zr1–Al(s)": [2.85, 2.92, 2.93, 2.99, 3.03], "F3–Al(s)": [1.72], "F4–Al(s)": [1.91]}, "own_bonds_Å": {"Zr1–F2": 1.92, "Zr1–F4": 2.09}, "bader_charge_e": -0.91, "bader_charges_e": {"Zr1": 1.56, "F2": -0.68, "F3": -0.91, "F4": -0.87}, "work_function_eV": {"clean": 4.21, "with_it": 4.63}, "largest_move_of_a_slab_atom_Å": 0.36, "wavenumbers_cm-1": "44i 64 69 82 97 129 150 156 274 417 512 617", "structure_Å": "Zr1 0.00 0.00 1.38; F2 -0.42 -1.05 2.93; F3 0.97 -3.78 1.48; F4 -0.06 2.08 1.62; Al(s) 0.13 -0.03 -1.46; Al(s) 0.74 -2.64 0.20; Al(s) 2.59 -0.55 0.12; Al(s) -0.41 2.55 -0.20; Al(s) -2.41 0.42 -0.20"}}, "run_times": ["a search for a fragment's poses with the learned potential PET-MAD (88 atoms): 377 s on 16 vCPUs (AMD EPYC).", "a search for a step's saddles with the learned potential PET-MAD (88 atoms): 406 s on 16 vCPUs (AMD EPYC).", "rev-vdW-DF2 search for a saddle and its ends in our DFT code, with the learned potential PET-MAD choosing the steps, 2 runs (88 atoms): 957 to 1,415 s each on 16 vCPUs (Intel Xeon).", "rev-vdW-DF2 relaxation of a slab in our DFT code (84 atoms): 34 s on 16 vCPUs (Intel Xeon).", "rev-vdW-DF2 single point on a slab in our DFT code, with a search for lower electronic states, 3 runs (84 to 88 atoms): 63 to 377 s each on 16 vCPUs (AMD EPYC, Intel Xeon).", "r²SCAN+rVV10 single point on a slab in our DFT code, with a search for lower electronic states, 2 runs (84 to 88 atoms): 99 to 135 s each on 16 vCPUs (AMD EPYC).", "optB88-vdW single point on a slab in our DFT code, with a search for lower electronic states, 2 runs (84 to 88 atoms): 38 to 56 s each on 16 vCPUs (AMD EPYC).", "RPBE single point on a slab in our DFT code, with a search for lower electronic states, 2 runs (84 to 88 atoms): 31 s each on 16 vCPUs (AMD EPYC, Intel Xeon).", "searches for saddles and their ends with a learned potential, and not DFT (88 atoms): 20 s on one shared H100.", "rev-vdW-DF2 force constants of an adsorbate by finite differences in our DFT code (88 atoms): 586 s on 16 vCPUs (Intel Xeon)."]}